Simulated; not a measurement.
{"step": "Ge• + HF → Ge–F + H", "site": "a dangling bond on Ge, backed by two Si and one Ge", "place": "0.5 Å into the Si₀.₅Ge₀.₅ from interface 2, relaxed Si₀.₅Ge₀.₅(001) under SiO₂", "stack": "SiO₂ on relaxed Si₀.₅Ge₀.₅(001)", "series": ["a molecule that passivates one dangling bond and frees an H atom (at H109, a dangling bond on Ge, backed by two Si and one Ge) in a stack of SiO₂ on relaxed Si₀.₅Ge₀.₅(001), by the molecule", "the step X• + HF → X–F + H (X is the site's own atom), at the dangling bonds in a stack of SiO₂ on relaxed Si₀.₅Ge₀.₅(001)", "X• + HF → X–F + H (X is the site's own atom), at the dangling bond that H109 leaves in a stack of SiO₂ on relaxed Si₀.₇₅Ge₀.₂₅(001), and in stacks of the same bonding, by the channel's share of Ge"], "model": "The clean cell has 212 atoms and is 11.1 × 11.1 Å in the plane. It repeats 18 Å of Si₀.₅Ge₀.₅ and 12 Å of amorphous SiO₂, with no vacuum. In the plane the Si₀.₅Ge₀.₅ has r²SCAN's lattice constant (a = 5.550 Å). The alloy is ordered, but its atoms that bond to the film's anions are all Si, and those that bear H are Ge. Its band edges are those of a 16-atom cell, which in r²SCAN lay within 0.06 eV (about 10% of the gap) of the mean of six random 64-atom ones. The film is one small, fully bonded network of about 2.2 g/cm³, which stands in for the glass. The channel's atoms with one, two and three bonds to O number 5, 2 and 1 at interface 1, and 4, 3 and 2 at interface 2. The cell is one of 48 networks that were annealed by switching bonds under a model of springs, with four H atoms on chosen sorts of site. The learned potential PET-MAD relaxed the lowest, and r²SCAN chose among eight for a low energy, a clean gap, a small field in the channel and a usual density. The cell was aged until 47 anneals and pushes with PET-MAD proposed nothing that r²SCAN put 0.01 eV lower. r²SCAN then relaxed its atoms and its period. A real interface has many local structures, and this is only one.", "method": "Plane-wave PAW DFT in our DFT code, with waves that fade out about a cutoff of 510 eV and end at 561, the one k-point (¼, ¼, ¼) and 0.01 eV of Gaussian smearing. A model of springs sketched routes for this step, with its possible partners and the sides from which they meet. A learned potential followed those, and proposed 4 routes. The meta-GGA r²SCAN took a single point at each one's top, and relaxed the ends of each, with all atoms free in a fixed lattice. It ran a climbing-image nudged elastic band of five inner images on 3 of them, and the one with about the lowest top is given, with a preference for the named bonds and for low ends. The screened hybrid HSE06 then relaxed that route's ends and band again. The values in the double range-separated hybrid HISS and the long-range corrected hybrid LC-ωPBE are single points on HSE06's structures. The values in r²SCAN+rVV10 and the GGA RPBE are single points on r²SCAN's structures. The periodic images of each stage's fitted dipole are removed by this study's own model of layered dielectrics. Every functional's start, top and end were solved with a search for lower electronic states. This is one step at one site of one model, and another mechanism can be lower. The energies have no vibrations, tunnelling or temperature.", "known_errors": "Against 10 measured activation energies of H₂'s reaction with dangling bonds and of the H's loss, with zero-point terms, HSE06 was 0.35 eV off on average (16% of their size). That missed our marks, but beat predicting no change between like cases. The others' mean misses were: HISS 0.36 eV (17%), r²SCAN 0.39 eV (18%). At the Si and Ge of a channel, its barriers counted from H₂ in the gas were on average 0.33 eV too low (21%), and its energies to free an H atom 0.48 eV too high (18%). Some of the measured barriers count from H₂ dissolved in the oxide, which could move that first error by 0.1 eV (6%) either way. Those are all in Si, SiGe, SiC or SiO₂, and no other material's, passivant's or step's energy was checked. In 162 cases drawn at random, a wider search from another seed found a top over 0.1 eV lower in r²SCAN for 11, by up to 1.05 eV (65% of its barrier). In 124 cases, VASP's r²SCAN barrier on the same structures differed by 0.01 eV on average (0.9%). A site alone was relaxed once from the clean stack's structure, with no search for lower forms. ", "notes": ["In HSE06 and r²SCAN the H that is given off ends bonded to Si7, and not as a free atom."], "conventions": "The reaction energy is the end's less the start's. Each is this route's own local minimum, with the reactants or the products side by side, and their lowest form can lie well under it. Atoms keep their numbers in the clean stack, but for added ones and the site's own H, which follow those, and z runs across the layers. Each near atom is given in one periodic image, so a bond may cross the cell's edge. An IAO charge is an atom's charge in our DFT code's intrinsic atomic orbitals.", "bonds_in_HSE06": {"broken": ["Si7–Si15", "F213–H214"], "formed": ["Ge3–F213", "Si7–H214"]}, "barrier_eV": {"HSE06": 1.16, "HISS": 1.32, "LC-ωPBE": 1.3, "r²SCAN": 1.09, "r²SCAN+rVV10": 1.08, "RPBE": 0.94}, "reverse_barrier_eV": {"HSE06": 1.15, "HISS": 1.33, "LC-ωPBE": 1.33, "r²SCAN": 1.21, "r²SCAN+rVV10": 1.21, "RPBE": 1.06}, "reaction_energy_eV": {"HSE06": 0.01, "HISS": 0.0, "LC-ωPBE": -0.03, "r²SCAN": -0.12, "r²SCAN+rVV10": -0.12, "RPBE": -0.13}, "eV over the neutral dangling bond alone and HF in the gas": {"start": {"HSE06": 0.03, "HISS": 0.0, "LC-ωPBE": 0.02, "r²SCAN": -0.16, "r²SCAN+rVV10": -0.31, "RPBE": 0.33}, "top": {"HSE06": 1.19, "HISS": 1.32, "LC-ωPBE": 1.32, "r²SCAN": 0.93, "r²SCAN+rVV10": 0.78, "RPBE": 1.27}, "end": {"HSE06": 0.03, "HISS": -0.01, "LC-ωPBE": -0.01, "r²SCAN": -0.28, "r²SCAN+rVV10": -0.43, "RPBE": 0.2}}, "eV over the neutral passivated site alone and a free H atom": {"start": {"HSE06": -1.13, "HISS": -1.07, "LC-ωPBE": -0.97, "r²SCAN": -1.2, "r²SCAN+rVV10": -1.26, "RPBE": -1.03}, "top": {"HSE06": 0.03, "HISS": 0.25, "LC-ωPBE": 0.33, "r²SCAN": -0.11, "r²SCAN+rVV10": -0.18, "RPBE": -0.09}, "end": {"HSE06": -1.12, "HISS": -1.08, "LC-ωPBE": -1.0, "r²SCAN": -1.32, "r²SCAN+rVV10": -1.39, "RPBE": -1.15}}, "reaction_energy_between_the_separated_parts_eV": {"HSE06": 1.15, "HISS": 1.07, "LC-ωPBE": 0.99, "r²SCAN": 1.04, "r²SCAN+rVV10": 0.96, "RPBE": 1.35}, "agreement_of_the_functionals": {"spread_of_the_barrier": "0.38 eV, or 33% of HSE06's barrier", "all_give_the_reaction_energy_one_sign": false}, "paths": {"HSE06": {"distance_along_it_angstrom": [0.0, 1.32, 2.26, 3.7, 4.55, 5.88, 6.96], "uncorrected_energy_eV": [0.0, 0.66, 0.64, 0.61, 0.69, 1.16, 0.01], "lengths_angstrom": {"Ge3–F213": [2.72, 1.88, 1.8, 1.77, 1.77, 1.76, 1.76], "Si7–Si15": [2.36, 2.36, 2.37, 2.37, 2.38, 2.5, 2.85], "Si7–H214": [3.14, 3.31, 3.2, 3.0, 2.85, 1.92, 1.47], "F213–H214": [0.95, 1.4, 1.69, 2.78, 2.68, 2.99, 3.4]}}, "r²SCAN": {"distance_along_it_angstrom": [0.0, 1.15, 1.9, 3.59, 4.58, 5.78, 6.96], "uncorrected_energy_eV": [0.0, 0.39, 0.65, 0.62, 0.71, 1.09, -0.12], "lengths_angstrom": {"Ge3–F213": [2.75, 2.27, 1.83, 1.78, 1.78, 1.77, 1.77], "Si7–Si15": [2.36, 2.36, 2.35, 2.37, 2.38, 2.49, 2.84], "Si7–H214": [3.13, 3.42, 3.18, 2.99, 2.8, 1.95, 1.47], "F213–H214": [0.95, 1.0, 1.59, 2.51, 2.78, 2.95, 3.4]}}}, "hydrogen's_vibrations_in_r²SCAN": {"moving_atoms_with_all_others_held": ["H214"], "harmonic_modes_per_cm": {"start": [690, 883, 3213], "top": ["1273i", 676, 1315], "end": [477, 878, 2223]}, "zero_point_energy_to_add_eV": {"barrier": {"H": -0.173, "D": -0.123}, "reverse_barrier": {"H": -0.098, "D": -0.07}, "reaction_energy": {"H": -0.075, "D": -0.053}}}, "rates": {"about": "Estimates as (kT/h) exp(−barrier/kT), with any zero-point term above, and with no entropy or tunnelling. They are for atoms that already lie as at that end, so the supply of a reactant isn't in them. A barrier under 0.15 eV has none, nor has a path with no top between its ends, or an end that is held or that lies over a dip. The isotope ratio is from the harmonic partition functions of the modes above. An error of 0.1 eV is a factor of 18 at 125 °C, and of 6 at 400 °C.", "forward at 125 °C": {"log10_per_second": {"HSE06": 0.4, "HISS": -1.6, "LC-ωPBE": -1.3, "r²SCAN": 1.3, "r²SCAN+rVV10": 1.4, "RPBE": 3.2}, "spread_in_decades": 4.8, "rate_over_that_with_D_for_every_moving_H": 4.6}, "forward at 400 °C": {"log10_per_second": {"HSE06": 5.8, "HISS": 4.6, "LC-ωPBE": 4.7, "r²SCAN": 6.3, "r²SCAN+rVV10": 6.4, "RPBE": 7.4}, "spread_in_decades": 2.8, "rate_over_that_with_D_for_every_moving_H": 2.5}, "reverse at 125 °C": {"log10_per_second": {"HSE06": -0.4, "HISS": -2.7, "LC-ωPBE": -2.7, "r²SCAN": -1.2, "r²SCAN+rVV10": -1.2, "RPBE": 0.7}, "spread_in_decades": 3.4, "rate_over_that_with_D_for_every_moving_H": 2.5}, "reverse at 400 °C": {"log10_per_second": {"HSE06": 5.3, "HISS": 3.9, "LC-ωPBE": 3.9, "r²SCAN": 4.8, "r²SCAN+rVV10": 4.8, "RPBE": 5.9}, "spread_in_decades": 2.0, "rate_over_that_with_D_for_every_moving_H": 1.9}}, "electrons_in_HSE06": {"gap of Si₀.₅Ge₀.₅, eV": 0.93, "start": {"iao_charges": {"F213": -0.5, "H214": 0.44, "Ge3": -0.03}, "hirshfeld_spins": {"Ge3": 0.54}, "localised orbitals over the valence edge of Si₀.₅Ge₀.₅": [{"eV": -0.57, "spin": "up", "filling": 1.0, "largest_shares": {"Ge3": 0.24, "Ge24": 0.04, "Ge11": 0.04, "Si12": 0.04}}, {"eV": 0.89, "spin": "down", "filling": 0.0, "largest_shares": {"Ge3": 0.32, "Si12": 0.07, "Ge11": 0.06}}]}, "top": {"iao_charges": {"F213": -0.55, "H214": 0.25, "Ge3": 0.45}, "hirshfeld_spins": {"Si15": 0.25, "Si7": 0.15, "H214": 0.1, "O111": 0.05}, "localised orbitals over the valence edge of Si₀.₅Ge₀.₅": [{"eV": 0.08, "spin": "up", "filling": 1.0, "largest_shares": {"Si15": 0.21, "H214": 0.11, "Si7": 0.09, "Si16": 0.05}}]}, "end": {"iao_charges": {"F213": -0.54, "H214": -0.08, "Ge3": 0.46}, "hirshfeld_spins": {"Si15": 0.36, "Si7": 0.1, "Ge20": 0.07}, "localised orbitals over the valence edge of Si₀.₅Ge₀.₅": [{"eV": -0.14, "spin": "up", "filling": 1.0, "largest_shares": {"Si15": 0.22, "Si16": 0.06, "Ge20": 0.05, "Si7": 0.05}}, {"eV": 0.91, "spin": "down", "filling": 0.0, "largest_shares": {"Si15": 0.24, "Si7": 0.07, "Ge20": 0.06, "Si28": 0.05}}]}}, "ends_in_HSE06": {"start": [{"atom": "F213", "bonds_angstrom": {"H214": 0.949}}, {"atom": "H214", "bonds_angstrom": {"F213": 0.949}}, {"atom": "Ge3", "bonds_angstrom": {"Si108": 2.356, "Si12": 2.405, "Ge11": 2.455}, "bond_angles_degrees": [98.2, 109.1, 114.7]}], "end": [{"atom": "F213", "bonds_angstrom": {"Ge3": 1.759}}, {"atom": "H214", "bonds_angstrom": {"Si7": 1.472}}, {"atom": "Ge3", "bonds_angstrom": {"F213": 1.759, "Si108": 2.362, "Si12": 2.418, "Ge11": 2.489}, "bond_angles_degrees": [101.5, 101.6, 108.8, 108.9, 115.8, 119.8]}]}, "near_atoms_in_HSE06_angstrom": {"start": {"H214": [-1.39, 0.1, -0.48], "O111": [-0.51, 1.08, 0.41], "Si7": [0.77, -1.79, 0.78], "Si15": [0.02, 0.22, 1.75], "Si4": [-0.85, 2.58, -0.19], "O180": [1.53, -1.93, -0.72], "F213": [-1.97, -0.45, -1.0], "O191": [-0.9, 2.42, -1.82], "Si2": [-1.16, -3.27, 0.71], "O194": [-0.88, -2.09, -2.82], "O110": [-2.31, 2.87, 0.48], "O210": [-0.65, 0.42, -3.62], "Si16": [2.35, -2.43, 2.36], "Si118": [-1.41, 1.81, -3.27], "O168": [-1.47, -3.7, -0.85], "Si12": [-3.0, -2.32, 1.9], "Ge3": [-4.19, -0.72, 0.55], "O177": [-3.01, 1.61, -3.1], "O172": [4.31, -0.6, -1.62], "O163": [4.57, -2.52, 0.15], "Si108": [5.36, -1.65, -0.96], "Ge11": [5.33, 0.5, 1.98], "O200": [-5.29, 1.47, -1.78], "O211": [-5.32, -2.65, -2.16]}, "top, those over 0.1 Å from the start": {"H214": [0.0, 0.0, 0.0], "O111": [-0.31, 1.06, 0.47], "Si7": [0.72, -1.69, 0.54], "Si15": [0.04, 0.22, 1.99], "O180": [1.59, -2.03, -0.88], "F213": [-2.98, 0.17, -0.15], "O110": [-2.24, 2.8, 0.57], "Si16": [2.27, -2.35, 2.2], "Ge3": [-4.26, -0.85, 0.51], "O177": [-3.0, 1.51, -3.08], "O172": [4.27, -0.63, -1.71], "Si108": [5.31, -1.69, -1.06], "O211": [-5.39, -2.72, -2.24]}, "end, those over 0.1 Å from the start": {"H214": [0.31, -0.45, -0.14], "O111": [-0.55, 1.24, 0.77], "Si7": [0.74, -1.77, 0.36], "Si15": [-0.08, 0.37, 2.07], "Si4": [-0.91, 2.55, -0.11], "O180": [1.64, -2.2, -0.97], "F213": [-3.03, 0.19, -0.19], "O191": [-0.91, 2.28, -1.74], "O194": [-0.8, -2.17, -2.73], "O110": [-2.38, 2.98, 0.45], "O210": [-0.63, 0.33, -3.57], "Si16": [2.21, -2.27, 2.15], "Si118": [-1.41, 1.71, -3.19], "O168": [-1.54, -3.84, -0.9], "Ge3": [-4.29, -0.84, 0.47], "O177": [-2.99, 1.44, -3.05], "O172": [4.24, -0.63, -1.75], "Si108": [5.27, -1.71, -1.09], "O211": [-5.45, -2.77, -2.25]}}, "other_routes_in_r²SCAN": ["Its top lies 0.13 eV over the given one's.", "Its top lies 0.15 eV over the given one's."], "run_times": ["r²SCAN relaxation in our DFT code (212 atoms): 49 s on 16 vCPUs (AMD EPYC).", "r²SCAN single point with a search for lower states in our DFT code, 6 runs (211 to 213 atoms): 111 to 647 s each on 16 vCPUs (AMD EPYC, Intel Xeon).", "sketches of the reaction's routes from a model of springs: 5 s on 2 vCPUs (AMD EPYC).", "searches for saddles and their ends with a learned potential, and not DFT (213 atoms): 36 s on one shared H100.", "r²SCAN single point in our DFT code, 4 runs (213 atoms): 80 to 232 s each on 16 vCPUs (AMD EPYC, Intel Xeon).", "r²SCAN relaxation of a reaction's end in our DFT code, 10 runs (211 to 213 atoms): 99 to 958 s each on 16 vCPUs (AMD EPYC, AMD EPYC 9755, Intel Xeon).", "r²SCAN elastic band in our DFT code, 3 runs (213 atoms): 1,742 to 2,313 s each on 32 vCPUs (AMD EPYC 9755).", "HSE06 relaxation in our DFT code (212 atoms): 384 s on 16 vCPUs (AMD EPYC).", "HSE06 single point with a search for lower states in our DFT code, 2 runs (212 to 213 atoms): 36 to 38 s each on one H100.", "HSE06 relaxation of a reaction's end in our DFT code, 3 runs (212 to 213 atoms): 381 to 1,172 s each on 16 vCPUs (AMD EPYC, AMD EPYC 9755, Intel Xeon).", "HSE06 elastic band in our DFT code (213 atoms): 300 s on one H100.", "HSE06 single point with a search for lower states in our DFT code, 3 runs (212 to 213 atoms): 519 to 914 s each on 32 vCPUs (AMD EPYC, AMD EPYC 9755).", "HSE06 relaxation of a reaction's end in our DFT code (211 atoms): 24 s on one H200.", "HSE06 single point with a search for lower states in our DFT code (211 atoms): 31 s on one H200.", "HISS single point with a search for lower states in our DFT code, 4 runs (212 to 213 atoms): 616 to 984 s each on 32 vCPUs (AMD EPYC, Intel Xeon).", "HISS single point with a search for lower states in our DFT code, 2 runs (211 to 212 atoms): 46 to 56 s each on one H200.", "RPBE single point with a search for lower states in our DFT code, 6 runs (211 to 213 atoms): 116 to 210 s each on 16 vCPUs (AMD EPYC, Intel Xeon, Intel Xeon 6975P-C).", "r²SCAN+rVV10 single point with a search for lower states in our DFT code, 6 runs (211 to 213 atoms): 94 to 264 s each on 16 vCPUs (AMD EPYC).", "LC-ωPBE single point with a search for lower states in our DFT code, 2 runs (213 atoms): 73 to 76 s each on one H100.", "LC-ωPBE single point with a search for lower states in our DFT code, 2 runs (211 to 212 atoms): 68 to 72 s each on one H200.", "LC-ωPBE single point with a search for lower states in our DFT code, 2 runs (212 to 213 atoms): 1,421 to 2,246 s each on 32 vCPUs (AMD EPYC).", "r²SCAN displacements of hydrogen in our DFT code, 3 runs (213 atoms): 387 to 552 s each on 16 vCPUs (AMD EPYC, AMD EPYC 9755, Intel Xeon)."]}